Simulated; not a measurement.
{"formula": "MgNi2O4", "space_group": "Cm", "property": "relaxed structure and formation energy", "method": {"name": "r²SCAN+U (U = 2.4 eV on Ni)", "program": "dft", "known_error": "On oxides and halides with a U in our tests, it missed measured formation enthalpies by 0.03 eV per atom and volumes by 1% on average. Its competing phases and elements may have used any of our builds. Put on one zero, their energies agreed within 0.13 meV per atom in nine of ten, but about one magnetic run in fifty ended in another state."}, "notes": ["A learned potential took the relaxation's first steps, and DFT finished it. No distortion of lower symmetry was looked for, except any that an order of spins or orbitals brings, so the crystal may be unstable against one.", "The hull is built from a list of measured and predicted phases of these elements, in the same method. Most of those were relaxed by a learned potential and then loosely by DFT, which in a few left the potential's cell as it was.", "The energies of the metals with a U, and of O₂, F₂ and Cl₂, each have a shift that is fitted to measured formation enthalpies.", "The states at the Fermi level are averaged over about 0.1 eV.", "A label such as Mg1 counts that element's sites, in the structure's order.", "The formation energy is relative to hcp Mg, Ni's fitted energy and O₂'s fitted energy.", "r²SCAN+U can choose the wrong magnetic order, or give one to a crystal that really has none."], "caution": "Some of these results are doubtful; see the notes after them.", "structure": {"cell": {"a": 10.164, "b": 5.74, "c": 14.24, "beta": 91.39}, "sites": [["Mg", "2a", 0, 0, 0], ["Mg", "2a", -0.0015, 0, 0.76], ["Mg", "2a", 0.0151, 0, 0.3814], ["Mg", "2a", 0.343, 0, 0.332], ["Mg", "2a", 0.6755, 0, 0.0465], ["Mg", "2a", 0.6701, 0, 0.6686], ["Ni", "2a", 0.1779, 0, 0.5497], ["Ni", "2a", 0.3455, 0, 0.0948], ["Ni", "2a", 0.3331, 0, 0.715], ["Ni", "2a", 0.503, 0, 0.8812], ["Ni", "2a", 0.6808, 0, 0.4268], ["Ni", "2a", 0.8469, 0, 0.2154], ["Ni", "4b", 0.0945, 0.2491, 0.2146], ["Ni", "4b", 0.2493, 0.249, 0.8797], ["Ni", "4b", 0.4269, 0.2488, 0.5479], ["O", "2a", -0.0064, 0, 0.1377], ["O", "2a", 0.0032, 0, 0.6215], ["O", "2a", 0.1611, 0, 0.2866], ["O", "2a", 0.1806, 0, 0.8091], ["O", "2a", 0.3496, 0, 0.4733], ["O", "2a", 0.3573, 0, 0.959], ["O", "2a", 0.488, 0, 0.6231], ["O", "2a", 0.5276, 0, 0.1423], ["O", "2a", 0.6491, 0, 0.8038], ["O", "2a", 0.6991, 0, 0.2939], ["O", "2a", 0.8205, 0, 0.9487], ["O", "2a", 0.8617, 0, 0.4736], ["O", "4b", 0.0949, 0.2337, 0.4751], ["O", "4b", 0.0991, 0.2648, 0.955], ["O", "4b", 0.255, 0.271, 0.1444], ["O", "4b", 0.2644, 0.221, 0.6282], ["O", "4b", 0.3996, 0.2242, 0.8011], ["O", "4b", 0.4375, 0.2724, 0.2867]], "relaxed_in": "r²SCAN+U (U = 2.4 eV on Ni)", "before_relaxation": {"source": "a calculated one from the Materials Project", "space_group": "Cm", "cell": {"a": 10.267, "b": 5.846, "c": 14.456, "beta": 91.46}, "sites": [["Mg", "2a", 0, 0, 0], ["Mg", "2a", 0.001, 0, 0.759], ["Mg", "2a", 0.0026, 0, 0.3821], ["Mg", "2a", 0.335, 0, 0.3326], ["Mg", "2a", 0.6669, 0, 0.0488], ["Mg", "2a", 0.6714, 0, 0.6701], ["Ni", "2a", 0.1715, 0, 0.5491], ["Ni", "2a", 0.3339, 0, 0.0992], ["Ni", "2a", 0.3366, 0, 0.7173], ["Ni", "2a", 0.5011, 0, 0.8811], ["Ni", "2a", 0.6681, 0, 0.4282], ["Ni", "2a", 0.8366, 0, 0.2161], ["Ni", "4b", 0.0839, 0.2483, 0.2163], ["Ni", "4b", 0.2491, 0.2496, 0.882], ["Ni", "4b", 0.4187, 0.2463, 0.549], ["O", "2a", 0.0008, 0, 0.1366], ["O", "2a", 0.0048, 0, 0.6209], ["O", "2a", 0.1514, 0, 0.2883], ["O", "2a", 0.1838, 0, 0.8096], ["O", "2a", 0.3334, 0, 0.4733], ["O", "2a", 0.3352, 0, 0.9582], ["O", "2a", 0.4875, 0, 0.6268], ["O", "2a", 0.5159, 0, 0.144], ["O", "2a", 0.6665, 0, 0.8071], ["O", "2a", 0.6695, 0, 0.2992], ["O", "2a", 0.8182, 0, 0.9531], ["O", "2a", 0.844, 0, 0.4727], ["O", "4b", 0.0832, 0.2409, 0.4709], ["O", "4b", 0.088, 0.2743, 0.9545], ["O", "4b", 0.2426, 0.2708, 0.1457], ["O", "4b", 0.264, 0.2202, 0.6336], ["O", "4b", 0.4085, 0.2206, 0.8037], ["O", "4b", 0.4282, 0.273, 0.2871]]}}, "values": {"formation_energy_eV_per_atom": -1.544, "energy_above_hull_meV_per_atom": 55, "band_gap_eV": 0.0, "states_at_fermi_level_per_eV_per_atom": 0.1, "unenhanced_sommerfeld_coefficient_mJ_per_K2_per_mol_of_atoms": 0.23, "density_g_per_cm3": 4.93, "volume_Å3_per_atom": 9.89, "magnetic_order": "ferrimagnetic", "kind_of_order_is_decided_in_this_method": true, "net_moment_μB_per_formula_unit": 0.67, "dimensions_of_bonding": 3, "is_polar": true, "nearest_neighbours_Å": {"Ni–O": 1.87, "Mg–O": 1.94}, "neighbours": {"Mg1, Mg2, Mg4 and Mg6": "4 O at 1.94 to 2.01 Å [MgO₄ tetrahedron, angles 102 to 112°]", "Mg3 and Mg5": "6 O at 2.02 to 2.07 Å [MgO₆ octahedron, angles 79 to 101°]", "Ni1, Ni3, Ni4, Ni7, Ni8 and Ni9": "6 O at 1.87 to 2.11 Å [NiO₆ octahedron, uneven bonds, angles 79 to 101°]", "Ni2": "4 O (1 at 1.94, 2 at 1.95 and 1 at 1.96 Å) [NiO₄ tetrahedron, angles 105 to 114°]", "Ni5": "4 O (2 at 1.90, 1 at 1.91 and 1 at 1.94 Å) [NiO₄ tetrahedron, angles 103 to 115°]", "Ni6": "6 O (3 at 1.88 and 3 at 1.89 Å) [NiO₆ octahedron, angles 86 to 94°]", "O1, O2, O5 and O9": "3 Ni at 1.87 to 2.08 Å and 1 Mg at 1.94 to 2.01 Å", "O3, O11, O14 and O18": "2 Ni at 1.88 to 1.96 Å and 2 Mg at 1.94 to 2.05 Å", "O4, O7, O13, O15, O16 and O17": "3 Ni at 1.87 to 2.07 Å and 1 Mg at 1.95 to 2.07 Å", "O6 and O10": "4 Ni at 1.87 to 2.11 Å", "O8 and O12": "3 Ni at 1.89 to 1.96 Å and 1 Mg at 2.05 to 2.06 Å"}, "shortest_distances_of_other_pairs_Å": {"Ni–Ni": 2.8, "Mg–Ni": 2.88, "Mg–Mg": 3.38}, "lowest_mixture_of_other_formulas": [{"formula": "Mg4Ni3O8", "space_group": "I4/mmm", "share_of_atoms": 0.536, "formation_energy_eV_per_atom": -2.152, "structure_is_from": "our own calculations"}, {"formula": "Ni7O8", "space_group": "Fm-3m", "share_of_atoms": 0.383, "formation_energy_eV_per_atom": -1.166, "structure_is_from": "our own calculations"}, {"formula": "O2", "share_of_atoms": 0.082}], "energy_above_that_mixture_meV_per_atom": 55}, "notes_on_the_results": {"notes": ["Through their 4 O, Mg1 and Mg4 each share corners with 3 Mg (Mg–O–Mg 115 to 120°) and 9 Ni. Through their 4 O, Mg2 and Mg6 each share corners with 12 Ni. Through their 6 O, Mg3 and Mg5 each share edges with 6 Ni, and corners with 3 Mg (Mg–O–Mg 115 to 120°) and 3 Ni. Through its 4 to 6 O, each Ni shares edges with 0 to 2 Mg and 0 to 6 Ni, and corners with 3 to 6 Mg and 0 to 9 Ni (Ni–O–Ni 118 to 133°).", "Another structure of this formula, one from our own calculations in space group Imma, lies 51 meV per atom below the crystal. That structure has a formation energy of −1.596 eV per atom and 10.0 Å³ per atom, and is listed with 14 atoms in its primitive cell. On its own mesh of k-points, that structure's gap is 1.2 eV in r²SCAN+U (a full calculation may find another magnetic order, and a gap that differs by about 1 eV).", "Occupations of the d shells' natural orbitals, out of 1 for each spin, with U = 2.4 eV on Ni: Ni1, majority 1.00, 0.99 × 2, 0.97, 0.62 and minority 1.00 × 3, 0.34, 0.24; Ni2, majority 1.00 × 2, 0.99 × 3 and minority 0.98 × 2, 0.94, 0.15 × 2; Ni3, majority 1.00 × 2, 0.99, 0.98, 0.60 and minority 1.00 × 3, 0.35, 0.24; Ni4, majority 1.00, 0.99 × 2, 0.92, 0.63 and minority 1.00 × 3, 0.35, 0.26. Other sites are left out.", "The electrons with a U may settle in several states, and this is the lowest that a search found in this cell.", "The crystal comes out as a metal with its U, which suits insulators: a U favours moments, and an order of charges or orbitals that would open a gap can be missed."]}, "run_times": {"relaxation_and_ground_state": ["The learned potential PET-OMat, first guess at the structure, which DFT may not use (42 atoms): 12 s on 4 vCPUs (AMD EPYC).", "r²SCAN+U single point, 91 runs: from 14 s (42 atoms, 16 k-points, spin-polarised, light settings) to 6.3 min (42 atoms, 240 k-points, spin-polarised) on 16 vCPUs, summing to 2.0 h.", "r²SCAN+U search for the lowest filling of the orbitals, 2 runs (42 atoms, 9 k-points, spin-polarised, light settings): 6.3 to 11 min each on 16 vCPUs (AMD EPYC).", "r²SCAN+U search for the lowest filling of the orbitals (42 atoms, 9 k-points, spin-polarised, light settings): 2.4 min on 4 vCPUs (Intel Xeon).", "r²SCAN+U relaxation, 5 runs (spin-polarised): from 3.4 min (42 atoms, 98 k-points, 9 steps) to 25 min (84 atoms, 60 k-points, 30 steps) on 16 vCPUs, summing to 62 min.", "r²SCAN+U single point with band energies, 2 runs (42 atoms, 240 k-points, spin-polarised): 3.4 min (bands at 164 k-points) and 3.6 min (bands at 43 k-points) on 16 vCPUs.", "Together these used 56 vCPU-hours."]}}